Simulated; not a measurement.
{"material": "PdZn on 3C-SiC(110)", "family": "contacts to silicon carbide", "design": {"semiconductor": "3C-SiC", "face": "(110)", "contact": "PdZn"}, "name": "PdZn on 3C-SiC(110)", "semiconductor": "3C-SiC", "semiconductor_face": "(110)", "contact": "PdZn", "contact_structure": "relaxed from COD 1538775", "contact_space_group": "P4/mmm", "spin": "none, so any magnetic order is left out", "terminating_element": null, "segregated_element": null, "method": "Periodic cells of alternating semiconductor and contact, each with two interfaces and its own orientation of the contact, which takes the strain. The learned potential PET-MAD chose each cell's endings and arrangement. Our DFT code then relaxed all but the semiconductor's middle in r²SCAN (PAW, 480 eV). A barrier joins r²SCAN's Fermi level to the bulk's HSE06 band edges through the electrostatic potential in that middle, with spin–orbit coupling in the valence edge. It and the interface energy are means of the cell's two interfaces. The interface energy is against the bulk semiconductor and the strained contact, whose strain energy is the learned potential's, at the chemical potentials given, which are in the middle of any range that is left free, and against the pure element for any added atoms. That with no reservoir has each cell at the potentials that favour it least, of those that the two crystals allow. A relaxation has settled once its forces are under 0.12 eV/Å and the next step promises under 0.03 eV, or once they are under 0.35 eV/Å and two steps have gained under 0.03 eV.", "check_against_measurements": {"summary": "This method failed its comparison with measurements on such contacts. Against 8 published barriers of cleanly laid or reacted contacts on bare 6H-SiC, it was 0.39 eV off (root mean square), and 0.18 eV too high on average. Seven more, on oxygen-covered 3C-SiC, were 0.71 eV too low. Over all 15, the difference between two contacts was 0.51 eV off, which is worse than the 0.41 eV of predicting none, and had the right sign in only 12 of 23 pairs that differ by 0.2 eV or more. Most compounds, and interface energies, are unchecked. The calculated gaps are 0.11 to 0.14 eV under the measured ones in Hara's thesis (Kyoto University). So these values are this method's, and aren't known to be a real contact's.", "properties": {}}, "notes": ["every interface is clean and at 0 K; the search lets the outer 3 to 4 Å of each crystal mix, which for a reactive metal can take up most or all of the contact, as that may be only 11 Å thick", "the search is short and can miss the lowest arrangement, and the barriers have no image lowering or band bending", "the k-mesh is shifted to leave out the zone's centre, so states at a band's very edge aren't sampled; a negative barrier means that the Fermi level lies in the band, and its size is rough", "VASP supplied the band edges' small steps from the k-mesh to the true extrema, and the spin–orbit shift"], "electron_barrier_eV": 0.79, "hole_barrier_eV": 1.43, "hse06_band_gap_eV": 2.22, "interface_energy_J_per_m2": 1.96, "interface_energy_with_no_reservoir_J_per_m2": 2.42, "values_are": "means over the cells", "cells_without_a_result": 0, "barrier_standard_error_eV": 0.19, "barrier_standard_error_is": "from the 0.27 eV by which such a contact's cells usually scatter", "chemical_potentials_against_the_elements_eV": {"Si": -0.36, "C": -0.36, "Pd": -0.6, "Zn": -0.6}, "cells": [{"contact_face": "(001)", "contact_strains_percent": [6.8, 0.7], "area_angstrom2": 53.6, "formula": "C48Pd30Si55Zn24", "electron_barrier_eV": 0.65, "hole_barrier_eV": 1.57, "interface_energy_J_per_m2": 1.75, "rough_electron_barriers_at_the_semiconductors_upper_and_lower_faces_from_the_field_in_its_middle_eV": [0.78, 0.52], "k_mesh": [4, 4, 1], "largest_force_eV_per_angstrom": 0.068, "relaxation_settled": true, "thickest_mixed_layer_angstrom": 0.1, "contact_atoms": 54, "contact_atoms_over_3.6_angstrom_from_the_semiconductors": 35, "structure_from_the_learned_potential": {"lattice_angstrom": [[6.157, 0.0, 0.0], [0.0, 8.707, 0.0], [-1.509, 1.623, 35.234]], "species": ["Pd", "Pd", "Pd", "Pd", "Pd", "Pd", "Zn", "Zn", "Zn", "Zn", "Zn", "Zn", "Pd", "Pd", "Pd", "Pd", "Pd", "Pd", "Si", "Si", "Si", "Si", "C", "Si", "Si", "Si", "Si", "C", "C", "C", "Si", "C", "C", "Si", "Si", "C", "C", "Si", "Si", "C", "Si", "C", "Si", "C", "Si", "C", "Si", "C", "Si", "C", "Si", "C", "Si", "C", "Si", "C", "Si", "C", "Si", "C", "Si", "C", "Si", "C", "Si", "C", "Si", "C", "Si", "C", "Si", "C", "Si", "C", "Si", "C", "Si", "C", "Si", "C", "Si", "C", "Si", "C", "Si", "C", "Si", "C", "Si", "C", "Si", "C", "Si", "C", "Si", "C", "Si", "C", "Si", "C", "Si", "C", "C", "Si", "Si", "Si", "C", "Si", "C", "C", "C", "C", "Si", "Si", "C", "C", "Si", "Si", "Si", "Pd", "Si", "Si", "Pd", "Pd", "Pd", "Pd", "Pd", "Zn", "Zn", "Zn", "Zn", "Zn", "Zn", "Pd", "Pd", "Pd", "Pd", "Pd", "Pd", "Zn", "Zn", "Zn", "Zn", "Zn", "Zn", "Pd", "Pd", "Pd", "Pd", "Pd", "Pd", "Zn", "Zn", "Zn", "Zn", "Zn", "Zn"], "cartesian_positions_angstrom": [[4.599, 2.957, -14.701], [1.559, 2.956, -14.707], [1.547, 8.695, -14.658], [4.612, 8.695, -14.662], [1.543, 5.845, -14.649], [4.616, 5.846, -14.65], [0.0, 1.506, -13.244], [3.079, 1.464, -13.158], [0.0, 4.476, -13.1], [3.08, 4.479, -13.078], [3.08, 7.192, -13.021], [-0.001, 7.149, -12.986], [1.518, 2.967, -11.673], [4.639, 2.966, -11.67], [1.458, 0.058, -11.627], [4.698, 0.058, -11.625], [1.61, 5.768, -10.796], [4.55, 5.768, -10.795], [3.078, 7.743, -10.286], [3.079, 3.98, -10.175], [0.001, 4.114, -10.116], [0.004, 0.412, -9.719], [3.078, 3.115, -8.52], [4.716, 2.08, -8.499], [1.442, 2.08, -8.494], [1.512, 6.583, -8.482], [4.647, 6.584, -8.482], [0.001, 7.689, -8.426], [0.0, 3.298, -8.437], [3.079, 7.634, -8.424], [3.078, 4.311, -6.991], [4.611, 5.428, -6.98], [1.546, 5.428, -6.98], [3.078, 0.027, -6.922], [0.0, 4.364, -6.936], [1.531, 1.086, -6.888], [4.626, 1.085, -6.89], [-0.0, 0.001, -6.86], [4.608, 6.518, -5.398], [3.079, 3.279, -5.405], [4.618, 2.192, -5.38], [3.079, 7.616, -5.398], [1.549, 6.518, -5.397], [6.157, 3.281, -5.39], [1.54, 2.192, -5.378], [6.157, 7.59, -5.37], [0.0, 0.0, -3.848], [4.618, 5.442, -3.848], [0.0, 4.354, -3.848], [4.618, 1.088, -3.848], [3.079, 0.0, -3.848], [1.539, 5.442, -3.848], [3.079, 4.354, -3.848], [1.539, 1.088, -3.848], [1.539, 2.177, -2.309], [0.0, 7.619, -2.309], [1.539, 6.531, -2.309], [0.0, 3.265, -2.309], [4.618, 2.177, -2.309], [3.079, 7.619, -2.309], [4.618, 6.531, -2.309], [3.079, 3.265, -2.309], [3.079, 4.354, -0.77], [1.539, 1.088, -0.77], [3.079, 0.0, -0.77], [1.539, 5.442, -0.77], [6.157, 4.354, -0.77], [4.618, 1.088, -0.77], [6.157, 0.0, -0.77], [4.618, 5.442, -0.77], [4.618, 6.531, 0.77], [3.079, 3.265, 0.77], [4.618, 2.177, 0.77], [3.079, 7.619, 0.77], [1.539, 6.531, 0.77], [0.0, 3.265, 0.77], [1.539, 2.177, 0.77], [0.0, 7.619, 0.77], [0.0, 0.0, 2.309], [4.618, 5.442, 2.309], [0.0, 4.354, 2.309], [4.618, 1.088, 2.309], [3.079, 0.0, 2.309], [1.539, 5.442, 2.309], [3.079, 4.354, 2.309], [1.539, 1.088, 2.309], [1.539, 2.177, 3.848], [0.0, 7.619, 3.848], [1.539, 6.531, 3.848], [0.0, 3.265, 3.848], [4.618, 2.177, 3.848], [3.079, 7.619, 3.848], [4.618, 6.531, 3.848], [3.079, 3.265, 3.848], [3.075, 4.358, 5.393], [1.545, 1.077, 5.384], [3.077, -0.008, 5.407], [1.539, 5.456, 5.389], [-0.002, 4.363, 5.377], [4.617, 1.07, 5.378], [0.006, -0.003, 5.398], [4.613, 5.455, 5.386], [-0.001, 3.23, 6.869], [4.617, 2.16, 6.901], [4.624, 6.553, 6.926], [1.542, 6.548, 6.934], [3.082, 3.231, 6.922], [1.535, 2.149, 6.937], [6.156, 7.629, 6.972], [3.076, 7.639, 7.005], [4.68, 5.386, 8.372], [1.564, 5.365, 8.379], [0.043, 4.252, 8.426], [3.138, 4.313, 8.459], [4.593, 1.124, 8.47], [1.49, 1.127, 8.492], [6.15, 0.048, 8.528], [3.029, 0.089, 8.581], [4.746, 2.36, 9.919], [0.941, 2.599, 10.032], [4.643, 6.153, 10.053], [1.582, 6.074, 10.084], [0.04, 7.728, 10.776], [3.077, 7.692, 10.82], [3.192, 4.34, 10.981], [0.01, 4.763, 11.383], [3.167, 1.614, 11.467], [1.489, 3.079, 12.739], [1.475, 0.194, 12.752], [4.743, 0.182, 12.774], [1.667, 6.063, 12.797], [4.55, 6.071, 12.813], [4.734, 3.068, 12.825], [0.035, 7.448, 14.34], [3.1, 4.526, 14.332], [3.104, 7.493, 14.353], [0.039, 4.564, 14.374], [3.085, 1.653, 14.369], [0.05, 1.65, 14.408], [4.649, 0.21, 15.902], [4.631, 5.998, 15.891], [4.642, 3.107, 15.914], [1.569, 0.2, 15.923], [1.587, 6.0, 15.902], [1.577, 3.114, 15.93], [3.118, 7.459, 17.442], [3.116, 4.557, 17.481], [3.115, 1.651, 17.474], [0.021, 7.451, 17.434], [0.024, 4.56, 17.464], [0.025, 1.651, 17.483], [4.651, 0.188, 19.014], [4.649, 6.028, 19.013], [4.65, 3.094, 19.035], [1.568, 0.186, 19.0], [1.57, 6.037, 18.992], [1.569, 3.09, 19.021]]}, "structure_relaxed_in_r2scan": {"lattice_angstrom": [[6.157, 0.0, 0.0], [0.0, 8.707, 0.0], [-1.51, 1.626, 35.329]], "species": ["Pd", "Pd", "Pd", "Pd", "Pd", "Pd", "Zn", "Zn", "Zn", "Zn", "Zn", "Zn", "Pd", "Pd", "Pd", "Pd", "Pd", "Pd", "Si", "Si", "Si", "Si", "C", "Si", "Si", "Si", "Si", "C", "C", "C", "Si", "C", "C", "Si", "Si", "C", "C", "Si", "Si", "C", "Si", "C", "Si", "C", "Si", "C", "Si", "C", "Si", "C", "Si", "C", "Si", "C", "Si", "C", "Si", "C", "Si", "C", "Si", "C", "Si", "C", "Si", "C", "Si", "C", "Si", "C", "Si", "C", "Si", "C", "Si", "C", "Si", "C", "Si", "C", "Si", "C", "Si", "C", "Si", "C", "Si", "C", "Si", "C", "Si", "C", "Si", "C", "Si", "C", "Si", "C", "Si", "C", "Si", "C", "C", "Si", "Si", "Si", "C", "Si", "C", "C", "C", "C", "Si", "Si", "C", "C", "Si", "Si", "Si", "Pd", "Si", "Si", "Pd", "Pd", "Pd", "Pd", "Pd", "Zn", "Zn", "Zn", "Zn", "Zn", "Zn", "Pd", "Pd", "Pd", "Pd", "Pd", "Pd", "Zn", "Zn", "Zn", "Zn", "Zn", "Zn", "Pd", "Pd", "Pd", "Pd", "Pd", "Pd", "Zn", "Zn", "Zn", "Zn", "Zn", "Zn"], "cartesian_positions_angstrom": [[4.604, 2.961, -14.721], [1.552, 2.966, -14.724], [1.55, 8.687, -14.673], [4.606, 8.686, -14.67], [1.551, 5.835, -14.664], [4.603, 5.84, -14.649], [0.0, 1.496, -13.252], [3.075, 1.464, -13.152], [-0.001, 4.497, -13.076], [3.079, 4.477, -13.065], [3.073, 7.18, -12.996], [0.002, 7.145, -12.972], [1.505, 2.958, -11.682], [4.646, 2.957, -11.68], [1.457, 0.061, -11.624], [4.698, 0.064, -11.622], [1.619, 5.768, -10.808], [4.537, 5.766, -10.82], [3.078, 7.685, -10.284], [3.073, 3.981, -10.18], [0.004, 4.159, -10.109], [-0.002, 0.44, -9.69], [3.079, 3.088, -8.537], [4.73, 2.086, -8.472], [1.426, 2.086, -8.473], [1.511, 6.585, -8.488], [4.65, 6.585, -8.491], [0.001, 7.699, -8.429], [-0.0, 3.316, -8.449], [3.08, 7.638, -8.419], [3.078, 4.307, -6.99], [4.609, 5.431, -6.981], [1.548, 5.431, -6.979], [3.08, 0.03, -6.921], [0.0, 4.374, -6.935], [1.53, 1.086, -6.88], [4.629, 1.086, -6.879], [0.001, -0.008, -6.857], [4.606, 6.518, -5.401], [3.079, 3.278, -5.404], [4.617, 2.191, -5.377], [3.079, 7.619, -5.397], [1.552, 6.518, -5.4], [6.157, 3.28, -5.392], [1.541, 2.191, -5.377], [6.157, 7.587, -5.367], [0.0, 0.0, -3.848], [4.618, 5.442, -3.848], [0.0, 4.354, -3.848], [4.618, 1.088, -3.848], [3.079, 0.0, -3.848], [1.539, 5.442, -3.848], [3.079, 4.354, -3.848], [1.539, 1.088, -3.848], [1.539, 2.177, -2.309], [0.0, 7.619, -2.309], [1.539, 6.531, -2.309], [0.0, 3.265, -2.309], [4.618, 2.177, -2.309], [3.079, 7.619, -2.309], [4.618, 6.531, -2.309], [3.079, 3.265, -2.309], [3.079, 4.354, -0.77], [1.539, 1.088, -0.77], [3.079, 0.0, -0.77], [1.539, 5.442, -0.77], [6.157, 4.354, -0.77], [4.618, 1.088, -0.77], [6.157, 0.0, -0.77], [4.618, 5.442, -0.77], [4.618, 6.531, 0.77], [3.079, 3.265, 0.77], [4.618, 2.177, 0.77], [3.079, 7.619, 0.77], [1.539, 6.531, 0.77], [0.0, 3.265, 0.77], [1.539, 2.177, 0.77], [0.0, 7.619, 0.77], [0.0, 0.0, 2.309], [4.618, 5.442, 2.309], [0.0, 4.354, 2.309], [4.618, 1.088, 2.309], [3.079, 0.0, 2.309], [1.539, 5.442, 2.309], [3.079, 4.354, 2.309], [1.539, 1.088, 2.309], [1.539, 2.177, 3.848], [0.0, 7.619, 3.848], [1.539, 6.531, 3.848], [0.0, 3.265, 3.848], [4.618, 2.177, 3.848], [3.079, 7.619, 3.848], [4.618, 6.531, 3.848], [3.079, 3.265, 3.848], [3.077, 4.359, 5.394], [1.546, 1.08, 5.379], [3.078, -0.007, 5.405], [1.539, 5.452, 5.386], [-0.002, 4.362, 5.376], [4.618, 1.072, 5.373], [0.007, -0.001, 5.397], [4.614, 5.451, 5.383], [0.001, 3.234, 6.866], [4.618, 2.163, 6.889], [4.63, 6.545, 6.922], [1.542, 6.546, 6.924], [3.083, 3.24, 6.92], [1.537, 2.157, 6.93], [6.155, 7.63, 6.963], [3.082, 7.63, 6.992], [4.686, 5.383, 8.378], [1.561, 5.375, 8.381], [0.051, 4.255, 8.42], [3.136, 4.321, 8.465], [4.593, 1.129, 8.455], [1.499, 1.116, 8.463], [6.152, 0.055, 8.509], [3.034, 0.08, 8.552], [4.744, 2.34, 9.919], [0.919, 2.595, 10.033], [4.676, 6.155, 10.058], [1.566, 6.084, 10.086], [0.046, 7.802, 10.751], [3.092, 7.723, 10.775], [3.168, 4.38, 11.0], [0.018, 4.756, 11.431], [3.143, 1.645, 11.463], [1.475, 3.079, 12.744], [1.467, 0.22, 12.724], [4.734, 0.211, 12.749], [1.689, 6.049, 12.775], [4.525, 6.076, 12.778], [4.736, 3.048, 12.811], [0.03, 7.441, 14.288], [3.107, 4.537, 14.355], [3.1, 7.497, 14.349], [0.022, 4.552, 14.395], [3.072, 1.661, 14.393], [0.049, 1.637, 14.433], [4.648, 0.213, 15.921], [4.63, 6.009, 15.9], [4.642, 3.094, 15.94], [1.565, 0.204, 15.946], [1.581, 6.005, 15.905], [1.57, 3.104, 15.96], [3.11, 7.462, 17.481], [3.112, 4.556, 17.513], [3.121, 1.647, 17.542], [0.022, 7.453, 17.464], [0.021, 4.568, 17.507], [0.018, 1.648, 17.55], [4.648, 0.174, 19.085], [4.641, 6.04, 19.071], [4.646, 3.093, 19.108], [1.564, 0.183, 19.067], [1.573, 6.038, 19.048], [1.568, 3.094, 19.093]]}}, {"contact_face": "(101)", "contact_strains_percent": [6.8, -1.5], "area_angstrom2": 26.8, "formula": "C24Pd14Si24Zn14", "electron_barrier_eV": 0.93, "hole_barrier_eV": 1.29, "interface_energy_J_per_m2": 2.18, "k_mesh": [6, 6, 1], "largest_force_eV_per_angstrom": 0.112, "relaxation_settled": true, "thickest_mixed_layer_angstrom": 0.0, "contact_atoms": 28, "contact_atoms_over_3.6_angstrom_from_the_semiconductors": 20, "structure_from_the_learned_potential": {"lattice_angstrom": [[3.079, 4.354, 0.0], [-3.079, 4.354, 0.0], [1.543, -2.166, 33.923]], "species": ["Zn", "Zn", "Pd", "Pd", "Pd", "Pd", "Zn", "Zn", "C", "C", "Si", "Si", "Si", "Si", "C", "C", "Si", "C", "Si", "C", "Si", "C", "Si", "C", "Si", "C", "Si", "C", "Si", "C", "Si", "C", "Si", "C", "Si", "C", "Si", "C", "Si", "C", "Si", "C", "Si", "C", "Si", "C", "Si", "C", "C", "Si", "C", "Si", "Si", "Si", "C", "C", "Zn", "Zn", "Pd", "Pd", "Pd", "Pd", "Zn", "Zn", "Zn", "Zn", "Pd", "Pd", "Zn", "Zn", "Pd", "Pd", "Zn", "Zn", "Pd", "Pd"], "cartesian_positions_angstrom": [[0.005, 6.05, -12.799], [0.005, 1.697, -12.799], [-1.536, 3.87, -12.69], [1.543, 3.87, -12.69], [1.544, 6.044, -10.752], [-1.535, 6.044, -10.752], [0.004, 3.986, -10.337], [0.004, 8.34, -10.337], [0.0, 3.255, -8.424], [0.001, 7.609, -8.424], [-1.538, 2.246, -8.41], [1.54, 2.247, -8.41], [0.0, 4.36, -6.942], [0.0, 0.007, -6.942], [-1.539, 5.433, -6.935], [1.539, 5.433, -6.935], [-1.539, 6.534, -5.39], [0.0, 7.623, -5.388], [-1.539, 2.181, -5.39], [0.0, 3.269, -5.388], [-3.079, 4.354, -3.848], [-1.539, 5.442, -3.848], [0.0, 4.354, -3.848], [1.539, 5.442, -3.848], [-1.539, 6.531, -2.309], [0.0, 7.619, -2.309], [-1.539, 2.177, -2.309], [0.0, 3.265, -2.309], [-3.079, 4.354, -0.77], [-1.539, 5.442, -0.77], [0.0, 4.354, -0.77], [1.539, 5.442, -0.77], [-1.539, 6.531, 0.77], [0.0, 7.619, 0.77], [-1.539, 2.177, 0.77], [0.0, 3.265, 0.77], [-3.079, 4.354, 2.309], [-1.539, 5.442, 2.309], [0.0, 4.354, 2.309], [1.539, 5.442, 2.309], [-1.539, 6.531, 3.848], [0.0, 7.619, 3.848], [-1.539, 2.177, 3.848], [0.0, 3.265, 3.848], [-3.078, 4.357, 5.391], [-1.54, 5.446, 5.388], [-0.0, 4.357, 5.391], [1.54, 5.445, 5.388], [0.001, 3.254, 6.934], [-1.539, 2.183, 6.943], [-0.0, 7.608, 6.935], [1.54, 2.182, 6.943], [0.001, 4.419, 8.412], [0.001, 0.066, 8.412], [1.539, 5.429, 8.424], [-1.539, 5.429, 8.425], [1.543, 6.148, 10.344], [-1.536, 6.148, 10.344], [0.004, 3.856, 10.747], [0.004, 8.21, 10.747], [0.002, 1.682, 12.688], [0.002, 6.036, 12.688], [-1.535, 3.863, 12.797], [1.544, 3.863, 12.797], [1.544, 6.042, 14.816], [-1.534, 6.042, 14.816], [0.006, 3.864, 14.872], [0.006, 8.218, 14.872], [1.546, 3.866, 16.961], [-1.533, 3.866, 16.961], [0.006, 1.688, 16.961], [0.006, 6.042, 16.961], [1.546, 1.696, 19.107], [-1.532, 1.696, 19.107], [0.008, -0.481, 19.049], [0.008, 3.872, 19.049]]}, "structure_relaxed_in_r2scan": {"lattice_angstrom": [[3.079, 4.354, 0.0], [-3.079, 4.354, 0.0], [1.538, -2.152, 33.81]], "species": ["Zn", "Zn", "Pd", "Pd", "Pd", "Pd", "Zn", "Zn", "C", "C", "Si", "Si", "Si", "Si", "C", "C", "Si", "C", "Si", "C", "Si", "C", "Si", "C", "Si", "C", "Si", "C", "Si", "C", "Si", "C", "Si", "C", "Si", "C", "Si", "C", "Si", "C", "Si", "C", "Si", "C", "Si", "C", "Si", "C", "C", "Si", "C", "Si", "Si", "Si", "C", "C", "Zn", "Zn", "Pd", "Pd", "Pd", "Pd", "Zn", "Zn", "Zn", "Zn", "Pd", "Pd", "Zn", "Zn", "Pd", "Pd", "Zn", "Zn", "Pd", "Pd"], "cartesian_positions_angstrom": [[0.002, 6.008, -12.76], [0.002, 1.655, -12.76], [-1.537, 3.828, -12.632], [1.541, 3.828, -12.632], [1.541, 6.002, -10.723], [-1.538, 6.002, -10.723], [0.001, 3.931, -10.319], [0.001, 8.284, -10.319], [-0.001, 3.231, -8.391], [-0.001, 7.585, -8.391], [-1.54, 2.232, -8.398], [1.538, 2.232, -8.398], [-0.0, 4.356, -6.926], [-0.001, 0.003, -6.926], [-1.54, 5.419, -6.928], [1.538, 5.42, -6.927], [-1.539, 6.533, -5.388], [-0.001, 7.616, -5.38], [-1.54, 2.18, -5.387], [0.0, 3.262, -5.379], [-3.079, 4.354, -3.848], [-1.539, 5.442, -3.848], [0.0, 4.354, -3.848], [1.539, 5.442, -3.848], [-1.539, 6.531, -2.309], [0.0, 7.619, -2.309], [-1.539, 2.177, -2.309], [0.0, 3.265, -2.309], [-3.079, 4.354, -0.77], [-1.539, 5.442, -0.77], [0.0, 4.354, -0.77], [1.539, 5.442, -0.77], [-1.539, 6.531, 0.77], [0.0, 7.619, 0.77], [-1.539, 2.177, 0.77], [0.0, 3.265, 0.77], [-3.079, 4.354, 2.309], [-1.539, 5.442, 2.309], [0.0, 4.354, 2.309], [1.539, 5.442, 2.309], [-1.539, 6.531, 3.848], [0.0, 7.619, 3.848], [-1.539, 2.177, 3.848], [0.0, 3.265, 3.848], [-3.078, 4.356, 5.389], [-1.541, 5.44, 5.377], [-0.001, 4.359, 5.387], [1.54, 5.439, 5.377], [0.001, 3.238, 6.922], [-1.539, 2.176, 6.926], [-0.0, 7.591, 6.924], [1.539, 2.175, 6.927], [0.0, 4.405, 8.394], [0.0, 0.052, 8.394], [1.539, 5.404, 8.389], [-1.539, 5.403, 8.39], [1.54, 6.103, 10.317], [-1.538, 6.103, 10.317], [0.001, 3.823, 10.72], [0.001, 8.177, 10.72], [0.001, 1.653, 12.631], [0.001, 6.007, 12.631], [-1.538, 3.834, 12.758], [1.541, 3.834, 12.758], [1.54, 6.002, 14.746], [-1.538, 6.002, 14.746], [0.001, 3.822, 14.833], [0.001, 8.176, 14.833], [1.54, 3.821, 16.905], [-1.538, 3.821, 16.905], [0.001, 1.642, 16.905], [0.001, 5.996, 16.905], [1.54, 1.658, 19.065], [-1.538, 1.658, 19.065], [0.001, -0.522, 18.976], [0.001, 3.831, 18.976]]}}], "notes_on_the_results": {"notes": ["the search could add or remove atoms at the chemical potentials given, as if from a reservoir, and the interface energy includes what that gained; had the two crystals been their only source, with pure elements left over, the same cells would give 2.42 J/m², or less if those elements reacted in turn"]}, "run_times": ["structure search with the learned potential PET-MAD, 5 runs (76 to 188 atoms): 387 to 1,052 s each on 16 vCPUs (AMD EPYC).", "r²SCAN relaxation in our DFT code, 2 runs (76 to 157 atoms): 151 to 238 s each on 16 vCPUs (Intel Xeon).", "r²SCAN single point in our DFT code (157 atoms): 690 s on 16 vCPUs (Intel Xeon).", "r²SCAN single point in our DFT code (76 atoms): 76 s on 16 vCPUs (Intel Xeon)."]}